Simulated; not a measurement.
{"formula": "Ni2W(CN)8", "space_group": "I4/mcm", "property": "vacancy", "of": {"defect": "C vacancy", "charge": 0}, "method": {"name": "r²SCAN supercell, relaxed in a fixed cell", "program": "dft", "known_error": "In 25 pure metals the vacancy's energy was 0.3 eV from the measured one on average and up to 1.1 eV off, and five vacancies other than O's in compounds with a gap were 0.2 to 1.1 eV too low; no alloy or metallic compound was checked, and of magnetic compounds only two oxides, whose O vacancies were 0.3 and 0.9 eV too high."}, "notes": ["It is in a supercell of 76 atoms that repeats every 10.9 Å.", "Only the neutral defect was calculated, though in a crystal with a gap a charged one may cost less.", "The values leave out spin–orbit coupling.", "The remaining notes are on the crystal's structure and ground state.", "The gap in r²SCAN is typically 20 to 30% too narrow, by our tests."], "caution": "Some of these results are doubtful; see the notes after them.", "structure": {"cell": {"a": 10.865, "c": 12.64}, "sites": [["Ni", "8h", 0.1852, 0.6852, 0], ["W", "4a", 0, 0, 0.25], ["C", "32m", 0.0658, 0.1492, 0.3452], ["N", "32m", 0.1061, 0.2252, 0.3992]], "relaxed_in": "r²SCAN", "starting_structure": "a measured one from the Crystallography Open Database"}, "values": {"formation_energy_with_its_atom_put_in_its_element_eV": 2.35, "element_as": "graphite (space group P6_3/mmc)", "change_of_net_moment_muB": 0.0}, "ground_state": {"method": "r²SCAN", "program": "dft", "energy_above_hull_meV_per_atom": 420, "magnetic_order": "none"}, "notes_on_the_results": {"notes": ["With no atom moved, it would take 5.24 eV in a run without spin, and perhaps far less with spin.", "Relaxing moves the nearest atom, N, by 0.63 Å inwards. The distances that shorten by 0.4 Å or more, to under 3.6 Å, are 1 N–W from 3.30 to 1.76 Å, 2 C–N from 3.30 to 2.63 Å, 1 C–N from 3.57 to 2.77 Å, 1 C–N from 3.70 to 3.05 Å, 1 C–N from 4.53 to 3.31 Å and 1 N–N from 3.83 to 3.42 Å. Further out, 1 Ni, 1 W, 1 C and 1 N move by 0.6 to 0.9 Å.", "The crystal's gap in r²SCAN is 1.18 eV, and the vacancy leaves no level deep in it, and no free electrons or holes. Its empty levels lie down to about 0.2 eV under the conduction band.", "A learned potential (PET-OMat) gave DFT its first guess. It also pushed the atoms around this vacancy to look for other minima, and the lowest that it reached in that way led DFT to the same energy as another starting structure. From the undistorted crystal, DFT reached the same energy.", "The crystal lies above a mixture that has elemental C, so C's chemical potential in it may be above the element's, which would raise the energy by as much."]}, "run_times": {"this_property": ["The learned potential PET-OMat, relaxations of a supercell with a vacancy (75 atoms, 1 defect position): 3.4 min on 16 vCPUs (AMD EPYC).", "r²SCAN relaxation in a fixed cell, 4 runs (4 k-points): from 25 s (75 atoms, 7 steps) to 55 s (75 atoms, 18 steps) on 16 vCPUs (Intel Xeon), summing to 2.6 min.", "r²SCAN single point, 9 runs: from 8 s (38 atoms, 54 k-points) to 2.7 min (75 atoms, 4 k-points, spin-polarised) on 16 vCPUs, summing to 14 min.", "Together these used 5.4 vCPU-hours.", "Its runs, timed or not, include those on the perfect crystal, but not any shared ones behind its element's energy."]}}